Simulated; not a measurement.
{"formula": "Rb2LiVF6", "space_group": "Fm-3m", "property": "magnetic ground state among collinear orders", "method": {"name": "r²SCAN+U (U = 1 eV on V)", "program": "dft", "known_error": "On oxides and halides with a U in our tests, it told rightly whether a magnet has a net moment or is an antiferromagnet in 158 of 184, missed measured ordered moments by 0.3 μB on average, and gave an order to 10 of 11 that really have none. Its competing phases and elements may have used any of our builds. Put on one zero, their energies agreed within 0.13 meV per atom in nine of ten, but about one magnetic run in fifty ended in another state."}, "notes": ["The moments are spins alone, and a site's is that within a sphere whose radius is about 0.4 of its atom's shortest bond.", "In our tests on five chlorides and bromides, the gap in r²SCAN with a U was up to 1.5 eV too narrow. We have tested no fluoride, whose gap may be several eV too narrow."], "caution": "Some of these results are doubtful; see the notes after them.", "values": {"magnetic_order": "ferromagnetic", "kind_of_order_is_decided_in_this_method": false, "net_moment_μB_per_formula_unit": 2.0, "magnetisation_T": 0.17, "site_moments_μB": {"V": 1.55}, "list_of_orders": [{"order": "spins opposed in half of the V–V pairs at 5.80 Å", "energy_meV_per_magnetic_atom": 0.0}, {"order": "parallel spins", "energy_meV_per_magnetic_atom": 0}, {"order": "spins opposed in 2/3 of the V–V pairs at 5.80 Å", "energy_meV_per_magnetic_atom": 0.0}, {"order": "no moments", "energy_meV_per_magnetic_atom": 2215}]}, "structure": {"cell": {"a": 8.202}, "sites": [["Rb", "8c", 0.25, 0.25, 0.25], ["Li", "4a", 0, 0, 0], ["V", "4b", 0.5, 0.5, 0.5], ["F", "24e", 0.2612, 0, 0]], "relaxed_in": "r²SCAN+U (U = 1 eV on V)", "starting_structure": "a calculated one from the Materials Project"}, "ground_state": {"method": "r²SCAN+U", "program": "dft", "energy_above_hull_meV_per_atom": 0}, "notes_on_the_results": {"notes": ["By their coarse meshes of k-points, the list's energies can be several meV off.", "The lowest orders that were compared lie within 1 meV per magnetic atom of each other, so in this method the crystal would order only below about 10 K, if at all, unless other pairs of spins couple more strongly.", "The magnetic order is undecided, since the lowest states are too close to rank with confidence. One of them has opposed spins and no net moment, and the values are for another.", "This is the lowest state found from four collinear starts. The list's distances and energies, per V, are from rougher runs with fewer k-points, on the structure relaxed from parallel spins. With the full k-points, and relaxed only where that promised a gain, the best other state lies within 0.1 meV per V of it. The gap depends on the order: in r²SCAN+U and on the same k-points, another state, with opposed spins and no net moment, has a gap that is 0.08 eV wider. In the list, the state at +2215 is a metal.", "The electrons with a U may settle in several states, and this is the lowest that a search found in this cell. The orbitals with a U have less symmetry than the starting structure, and the atoms were free to follow. A run that starts from free atoms' orbitals, with high parallel spins, ends instead in a metal. That lies 56 meV per atom above the lowest state that a search of the orbitals finds, with both on a starting guess that a learned potential had relaxed and DFT hadn't."]}}